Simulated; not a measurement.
{"formula": "CuInTe2", "space_group": "I-42d", "property": "point defect", "of": {"defect": "N on Te's site"}, "method": {"name": "HSE06 supercell at one k-point, with the atoms held where r²SCAN+rVV10 left them after a search in PBEsol, and corrected for its size", "program": "VASP 6.6.1, with our DFT code for the band gap and the permittivities, and pydefect 0.10.1 for the correction", "known_error": "Only two deep acceptors' levels were checked, which were 0.06 and 0.13 eV deeper than measured."}, "notes": ["Charges from +1 to −1 were calculated, in a supercell of 48 atoms whose images lie 11.6 Å apart. There, at one mean-value k-point, away from Γ, VASP relaxed eight defect structures with PBEsol, and then, with r²SCAN+rVV10, the best at each charge that the defect held. A relaxation stops, often at its first step in the second functional, once it is predicted to gain under 4 meV more in the first or 8 meV in the second, and that gain is counted. One that runs out of steps may have up to 50 meV left. The size correction (after Kumagai and Oba) uses a static permittivity of 12.0 to 12.4 by axis, from our DFT code's perturbation theory with r²SCAN. That functional gives this crystal a direct gap of only 0.48 eV, so the permittivity is a rough one, from a coarse k-mesh that avoids the points of high symmetry.", "Only the nearest neighbours are listed, so longer bonds may be left out.", "A shallow level's depth isn't the hybrid's own, since the model takes its mass and permittivity from the study in r²SCAN.", "The remaining notes are on the crystal's structure and ground state.", "The ground state's two gaps alone don't show whether spin–orbit coupling has inverted the bands.", "r²SCAN+rVV10 puts Cu's and Ag's filled d levels too high, so such a compound's gap is typically 0.6 to 1.1 eV too narrow, and can close.", "With spin–orbit coupling a gap in r²SCAN+rVV10 is usually too narrow, unless the bands are inverted, so it needn't be nearer the real one than the gap without."], "caution": "Some of these results are doubtful; see the notes after them.", "structure": {"cell": {"a": 6.197, "c": 12.416}, "sites": [["Cu", "4a", 0, 0, 0], ["In", "4b", 0, 0, 0.5], ["Te", "8d", 0.2157, 0.25, 0.125]], "relaxed_in": "r²SCAN+rVV10", "starting_structure": "a measured one from the Crystallography Open Database"}, "values": {"host_band_gap_eV": 1.02, "stable_charges": [0, -1], "transition_levels": [{"charges": "0/-1", "above_valence_band_eV": 0.04, "below_conduction_band_eV": 0.98, "kind": "shallow acceptor"}]}, "ground_state": {"method": "r²SCAN+rVV10", "program": "our DFT code", "energy_above_hull_meV_per_atom": 0, "magnetic_order": "none"}, "notes_on_the_results": {"notes": ["VASP then ran HSE06 on two of the defect's structures and on the perfect cell, with the atoms held. Those are the states that were stable in r²SCAN or might become so, and the hybrid hasn't tested any other charge. The valence-band top is the perfect cell's highest level, moved by r²SCAN's step from its k-point to the true top, and the gap of 1.0 eV is HSE06's by our DFT code. These values leave out spin–orbit coupling, which narrows the ground state's gap by 0.18 eV.", "As the Fermi level rises through the gap, the defect's charge goes from 0 to −1. (0/−1) is shallow: no deeper state of its hole was found, and a hydrogen-like model with a calculated band mass of 0.43 free-electron masses binds it by roughly 0.039 eV. No positive state was found to be stable in the gap.", "Counting from the valence-band top, the study from r²SCAN+rVV10's energies, in the same gap, has (0/−1) shallow, about 0.039 eV from the valence-band top by a hydrogen-like model.", "At a charge of −1, it has 2 Cu at 1.94 Å and 2 In at 2.16 Å, where Te had 2 Cu at 2.57 Å and 2 In at 2.81 Å, and 2 Cu atoms have moved 0.7 to 0.8 Å towards the defect's site.", "At a charge of 0, HSE06 leaves a force of 0.9 eV/Å, net of any in the perfect cell, on an atom of a localised state that misses being stable by 0.18 eV, so that state might gain up to some tenths of an eV by relaxing."]}, "run_times": {"this_property": ["Our DFT code, r²SCAN single point, 2 runs (8 atoms): 7 s (36 k-points) and 10 s (144 k-points) on 4 vCPUs (AMD EPYC).", "Our DFT code, r²SCAN single point with band energies, 3 runs (8 atoms): from 9 s (75 k-points, bands at 4 k-points) to 18 s (5×5×5 k-mesh, bands at 61 k-points) on 4 vCPUs (AMD EPYC), summing to 38 s.", "Our DFT code, HSE06 single point with band energies (8 atoms, 75 k-points, bands at 1 k-point): 62 s on 16 vCPUs (AMD EPYC).", "Our DFT code, r²SCAN DFPT permittivity and Born charges with their ground state (8 atoms, 32 k-points): 6.4 min on 4 vCPUs (AMD EPYC).", "Our DFT code, r²SCAN DFPT Γ-point phonons with their ground state (8 atoms, 32 k-points): 18 min on 4 vCPUs (AMD EPYC).", "pydefect, finite-size charge corrections, 8 runs: 2 s each on 4 vCPUs (AMD EPYC), summing to 16 s.", "Its runs, timed or not, include those on the perfect crystal, and the semilocal search for the defect's structures."]}}